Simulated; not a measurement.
{"formula": "Pd3AuSb6Te2", "space_group": "R-3", "property": "plasma frequency and Fermi velocity", "method": {"name": "r²SCAN", "program": "The DFT code and BoltzTraP2 26.3.1", "known_error": "In our tests on 28 metals, its plasma frequencies missed the measured ones by 13% in the median and were mostly too high, most of all in the magnets Fe and FeSn, at 1.7 and 2.6 times the measured."}, "notes": ["BoltzTraP2 interpolated the bands from 926 irreducible k-points. The sums over the Fermi surface are at 300 K, without spin–orbit coupling. The plasma frequency is Drude's, unscreened. All electrons are taken to have one mean free path λ, which isn't calculated. Correlations that make electrons heavier are left out."], "values": {"plasma_frequency_eV": 3.83, "rms_fermi_velocity_1e5_m_per_s": 5.4, "resistivity_times_mean_free_path_1e-16_ohm_m2": 19.3, "lowest_plasma_frequency_eV": 3.75, "highest_plasma_frequency_eV": 3.88, "resistivity_times_mean_free_path_along_best_axis_1e-16_ohm_m2": 18.7, "resistivity_times_mean_free_path_along_worst_axis_1e-16_ohm_m2": 20.6}, "structure": {"cell": {"a": 9.352, "c": 11.415}, "sites": [["Pd", "9d", 0.5, 0, 0.5], ["Au", "3b", 0, 0, 0.5], ["Sb", "18f", 0.0004, 0.2543, 0.627], ["Te", "6c", 0, 0, 0.1323]], "relaxed_in": "r²SCAN", "starting_structure": "a calculated one, made by putting other elements into a structure from the Materials Project or the Crystallography Open Database and relaxing it with the learned potential PET-OMat"}, "ground_state": {"method": "r²SCAN", "program": "dft", "energy_above_hull_meV_per_atom": 46, "magnetic_order": "none"}, "notes_on_the_results": {"notes": ["The plasma frequency is 3.88 eV in the ab plane and 3.75 along c, with a root mean square of 3.83. On their own k-mesh, these sums have 0.46 states per eV and atom at the Fermi level.", "The resistivity times λ is 18.7 × 10⁻¹⁶ Ω m² in the ab plane and 20.6 along c, with a harmonic mean of 19.3."]}, "run_times": {"this_property": ["r²SCAN single point with band energies, 7 runs (12 atoms, 196 k-points): from 10 s (bands at 46 k-points) to 54 s (bands at 926 k-points) on 16 vCPUs, summing to 4.1 min.", "BoltzTraP2, band interpolation and Boltzmann transport, 4 runs (12 atoms, 5 bands): from 3 s (46 irreducible k-points) to 5 s (926 irreducible k-points) on 4 vCPUs (Intel Xeon), summing to 14 s.", "Together these used 67 vCPU-minutes."]}}